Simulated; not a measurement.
{"formula": "Na2ThNpN4", "space_group": "P2/m", "property": "refractive index and optical absorption", "method": {"name": "r²SCAN by independent particles, moved to HSE06's gap, without excitons, local fields, phonons or spin–orbit coupling", "program": "dft", "known_error": "We have no test on magnets, and in our tests on 54 other crystals with direct gaps over 1.2 eV, it missed the refractive index measured below the gap by 3% on average."}, "notes": ["In a magnet one shift for all transitions is crude, and those within an ion's own shell, which colour many such crystals, are missing. With Np, spin–orbit coupling could lower the edge by anything from almost nothing to about 1.2 eV, and no value from this spectrum is corrected for that. If p, d or f levels of Np form a band edge, spin–orbit coupling mixes them, which can brighten a weak or forbidden transition, though not one that parity forbids, and can shrink the spread between polarisations. r²SCAN misplaces the f levels of Np, so the transitions from or to them are unreliable.", "Spin–orbit coupling, which is left out, splits a partly filled f shell, and may change the gap and this spectrum markedly.", "The onsets share the error of HSE06's gap. We have no test on such magnets, and in our tests on four magnetic dioxides of actinides HSE06 missed the measured gap by 0.3 eV on average.", "The remaining notes are on the crystal's structure and ground state.", "A partly filled 5f shell has several states in r²SCAN, and a calculation can end in one that is up to 0.1 eV per atom above the lowest, with another gap and another ranking of the magnetic orders.", "The ground state's moments on neptunium are the spins alone, without the orbital moments that spin–orbit coupling brings. The real moments on neptunium, and their order, may be quite different, or they may vanish.", "r²SCAN puts the filled 5f levels of neptunium too high and the empty ones too low, so the real gap may be much wider than r²SCAN's.", "With spin–orbit coupling a gap in r²SCAN is usually too narrow, so it needn't be nearer the real one than the gap without.", "r²SCAN can choose the wrong magnetic order, or give one to a crystal that really has none."], "caution": "Some of these results are doubtful; see the notes after them.", "values": {"refractive_index_at_long_wavelengths": 2.57, "electronic_permittivity": 6.6, "refractive_index_at_589_nm": 2.82, "refractive_index_at_589_nm_by_polarisation": {"nearly perpendicular to the bc plane": 2.34, "along b": 3.02, "at 5° from c": 3.05}, "birefringence_at_long_wavelengths": 0.565, "birefringence_at_589_nm": 0.706, "abbe_number": null, "onset_of_direct_absorption_at_1_per_μm_eV": 2.52, "onset_above_band_gap_eV": 0.56, "onset_of_direct_absorption_at_10_per_μm_eV": 2.92, "direct_absorption_at_589_nm_per_μm": 0.0071, "efficiency_of_an_ideal_solar_cell_0.5_μm_thick_by_direct_absorption_percent": 10.2}, "structure": {"cell": {"a": 5.996, "b": 3.593, "c": 6.169, "beta": 110.19}, "sites": [["Na", "1a", 0, 0, 0], ["Na", "1f", 0, 0.5, 0.5], ["Th", "1e", 0.5, 0.5, 0], ["Np", "1g", 0.5, 0, 0.5], ["N", "2m", 0.3185, 0, 0.7335], ["N", "2n", 0.3108, 0.5, 0.288]], "relaxed_in": "r²SCAN", "starting_structure": "a calculated one from the Alexandria database"}, "ground_state": {"method": "r²SCAN", "program": "dft", "energy_above_hull_meV_per_atom": 15, "magnetic_order": "antiferromagnetic"}, "notes_on_the_results": {"notes": ["Every transition is moved up by 0.94 eV, which makes the least direct gap 1.96 eV, as in HSE06. That is also its band gap.", "The transition across r²SCAN's least direct gap is forbidden or nearly so: its Kane energy 2|p|²/m is under 0.01 eV. No transition at that point up to 3.0 eV higher has a mean Kane energy of 1 eV.", "Direct absorption that is under 1 per μm, but can still matter in a thick piece, begins at the least direct gap of 1.96 eV.", "Some polarisation reaches 1 per μm at 2.43 eV, and at 2.60 eV all of them do, a spread of 0.16 eV. The first polarisation lies along b and the last nearly perpendicular to the bc plane, 90° apart.", "Up to 9 eV, the mean ε₂, smoothed by 0.1 eV, has peaks of 6.2 at 3.2 eV, 6.5 at 4.3 eV and 7.1 at 6.8 eV.", "Light of 589 nm lies above the direct gap, so the index there is the real part of a complex one, which we haven't tested and which can change fast with the wavelength. The mean index rises by 0.3653 from 656 to 486 nm, for an Abbe number of 5.0, which doesn't count, since the crystal absorbs at or near those wavelengths.", "Sunlight (AM1.5G) offers 15.6 mA/cm² above the band gap of 1.96 eV, of which a film 500 nm thick on a mirror, with no reflection at its front, absorbs 6.8. With only the radiative loss of a perfect absorber with that gap, a film's efficiency would be 10.2%."]}, "run_times": {"this_property": ["HSE06 single point with band energies, 2 runs (16 atoms, 36 k-points, bands at 8 k-points, spin-polarised): 3.5 to 3.8 min each on 16 vCPUs.", "PBEsol+U single point, 2 runs (16 atoms, 12 k-points, spin-polarised): 9 to 23 s each on 4 vCPUs (Intel Xeon).", "PBEsol+U search for the lowest filling of the orbitals (16 atoms, 12 k-points, spin-polarised, light settings): 12 s on 4 vCPUs (Intel Xeon).", "r²SCAN single point with independent-particle optics, 2 runs (16 atoms, 160 k-points, spin-polarised): 16 s (1 k-point for the optics, 70 empty bands) and 4.9 min (100 empty bands, k·p interpolation between the k-points) on 16 vCPUs (AMD EPYC).", "Together these used 3.4 vCPU-hours."]}}